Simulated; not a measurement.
{"formula": "ZnB12O14(OH)10", "space_group": "P2_1/c", "property": "relaxed structure and ground state", "method": {"name": "PBE+D3", "program": "dft", "in_general": "The crystal is relaxed with density functional theory in a plane-wave PAW code, using PBE+D3, with spin. That is PBE, a GGA functional, with the D3(BJ) correction for dispersion forces. DFT starts from a learned potential's guess (PET-MAD or PET-OMat) where that lies near the starting structure, and from the starting structure too where the guess goes far. A few collinear magnetic orders are tried wherever a moment survives, and the relaxation keeps the starting symmetry unless such an order lowers it. All this is at 0 K, for perfectly ordered crystals, without zero-point energy, spin–orbit coupling or a Hubbard U."}, "values": {"volume_Å3_per_atom": 8.99, "density_g_per_cm3": 2.31, "formation_energy_eV_per_atom": -1.96, "band_gap_eV": 5.9, "least_direct_gap_eV": 5.9, "magnetic_order": "none"}, "structure": {"cell": {"a": 11.553, "b": 8.599, "c": 8.708, "beta": 102.26}, "sites": [["Zn", "2a", 0, 0, 0], ["H", "4e", 0.184, 0.117, 0.3493], ["H", "4e", 0.2128, 0.6391, 0.5053], ["H", "4e", 0.2572, 0.5939, 0.0599], ["H", "4e", 0.3241, 0.2229, 0.7011], ["H", "4e", 0.4102, 0.0945, 0.9277], ["B", "4e", 0.0223, 0.249, 0.7532], ["B", "4e", 0.0851, 0.5168, 0.2042], ["B", "4e", 0.1474, 0.2028, 0.5575], ["B", "4e", 0.2822, 0.0426, 0.1377], ["B", "4e", 0.3447, 0.602, 0.8903], ["B", "4e", 0.4714, 0.5971, 0.7063], ["O", "4e", 0.0117, 0.0801, 0.7697], ["O", "4e", 0.0519, 0.2127, 0.1024], ["O", "4e", 0.0815, 0.674, 0.2209], ["O", "4e", 0.1311, 0.2005, 0.3828], ["O", "4e", 0.1599, 0.4555, 0.1164], ["O", "4e", 0.1879, 0.5332, 0.5237], ["O", "4e", 0.266, 0.2168, 0.1174], ["O", "4e", 0.2731, 0.0072, 0.3007], ["O", "4e", 0.3189, 0.6578, 0.0266], ["O", "4e", 0.3979, 0.0032, 0.1088], ["O", "4e", 0.4215, 0.1389, 0.8267], ["O", "4e", 0.4444, 0.8445, 0.3427]], "relaxed_in": "PBE+D3", "starting_structure": "a measured one from the Crystallography Open Database", "before_relaxation": {"space_group": "P2_1/c", "cell": {"a": 11.562, "b": 8.581, "c": 8.677, "beta": 102.61}, "sites": [["Zn", "2a", 0, 0, 0], ["H", "4e", 0.1726, 0.133, 0.361], ["H", "4e", 0.201, 0.619, 0.493], ["H", "4e", 0.2822, 0.594, 0.0649], ["H", "4e", 0.3103, 0.233, 0.683], ["H", "4e", 0.4172, 0.1012, 0.911], ["B", "4e", 0.0218, 0.2497, 0.7535], ["B", "4e", 0.0848, 0.5156, 0.2047], ["B", "4e", 0.147, 0.2046, 0.5599], ["B", "4e", 0.2821, 0.0395, 0.1416], ["B", "4e", 0.3512, 0.5973, 0.8976], ["B", "4e", 0.4724, 0.596, 0.7087], ["O", "4e", 0.0118, 0.0806, 0.7706], ["O", "4e", 0.0515, 0.2113, 0.1034], ["O", "4e", 0.0814, 0.6727, 0.2213], ["O", "4e", 0.1302, 0.2005, 0.3848], ["O", "4e", 0.1601, 0.4531, 0.1195], ["O", "4e", 0.1858, 0.5353, 0.5293], ["O", "4e", 0.2643, 0.2136, 0.1195], ["O", "4e", 0.2756, 0.0048, 0.3054], ["O", "4e", 0.3314, 0.6498, 0.037], ["O", "4e", 0.3965, 0.0004, 0.111], ["O", "4e", 0.4225, 0.1394, 0.8262], ["O", "4e", 0.4498, 0.8497, 0.3487]]}}, "measured": ["The calculation began from the structure of COD 1562654 (Yang et al., Journal of Solid State Chemistry, 2013, doi:10.1016/j.jssc.2013.02.017)."], "notes_on_the_results": {"notes": ["Relaxed ZnB₁₂O₁₄(OH)₁₀: space group P2_1/c, 94 atoms in the primitive cell, 8.99 Å³ per atom, 2.31 g/cm³", "Neighbours: Zn has 6 O (2 at 2.07, 2 at 2.15 and 2 at 2.16 Å) [ZnO₆ octahedron, angles 83 to 97°]. H1 and H4 have 1 O at 1.02 Å, and face 1 O at 1.52 to 1.57 Å (O–H···O 174 to 175°). H2 has 1 O at 0.98 Å, and faces 1 O at 2.12 Å (O–H···O 160°). H3 and H5 have 1 O at 0.99 Å, and face 1 O at 1.78 to 1.79 Å (O–H···O 172 to 176°). B1, B3 and B4 have 4 O at 1.43 to 1.56 Å. B2, B5 and B6 have 3 O at 1.36 to 1.39 Å. O1 and O2 have 2 B at 1.39 to 1.47 Å (118 to 119° apart) and 1 Zn at 2.07 to 2.15 Å. O3, O5, O8, O10 and O12 have 2 B at 1.36 to 1.48 Å (119 to 122° apart). O4 and O7 have 1 H at 1.02 Å and 2 B at 1.49 to 1.56 Å (B–O–B 125 to 130°). O6 has 1 H at 0.98 Å, 1 B at 1.46 Å and 1 Zn at 2.16 Å (B–O–Zn 127°). O9 and O11 have 1 H at 0.99 Å and 1 B at 1.37 to 1.38 Å.", "The strongest bonds, judged by their lengths, form layers, and the shortest contact between those is H–O at 1.57 Å. Between atoms other than H it is O–O at 2.59 Å.", "DFT ends in this structure both from the starting structure and from a learned potential's guess.", "Formation energy: −1.960 eV per atom, from hcp Zn (space group P6_3/mmc), H₂ molecules, α-rhombohedral B (space group R-3m) and O₂ molecules.", "Magnetism: no moments survive from a start with parallel spins.", "Band gap (PBE+D3): 5.90 eV, direct, at Γ. The valence bands are as high at the zone-boundary point k = (0.5, 0, 0), to within 0.01 eV. Here k is in the reciprocal axes of the conventional cell."]}, "run_times": {"this_calculation": ["The learned potential PET-MAD, first guess at the structure, which DFT may not use (94 atoms): 59 s on 4 vCPUs (AMD EPYC).", "PBE+D3 single point, 2 runs (94 atoms, 12 k-points, spin-polarised): 15 to 28 s each on 16 vCPUs (AMD EPYC).", "PBE+D3 relaxation, 4 runs (94 atoms): from 15 s (12 k-points, 3 steps) to 46 s (12 k-points, 10 steps) on 16 vCPUs, summing to 1.8 min.", "PBE+D3 single point with band energies, 2 runs (94 atoms, 12 k-points): 15 s (bands at 10 k-points) and 30 s (bands at 50 k-points) on 16 vCPUs (AMD EPYC).", "s-dftd3, D3 dispersion energies at several volumes (94 atoms): 1 s on 4 vCPUs (Intel Xeon).", "Together these used 57 vCPU-minutes."]}}